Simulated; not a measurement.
{"formula": "BaHI2", "space_group": "C2/m", "property": "Bader charges", "method": {"name": "r²SCAN+rVV10, with Bader's analysis of the density", "program": "our DFT code", "known_error": "In our tests on over 100 crystals, our DFT code's and VASP's mean charges of an element differed by 0.01 e in the median, and by about 0.3 e at most, in perchlorates, where our DFT code's match a calculation with all the electrons."}, "notes": ["A Bader charge is not an oxidation state: in a salt it's usually smaller, and in an alloy it also counts how the atoms share the space.", "Our own script averages the atoms' charges, and gives any maximum of the density on a bond between two like atoms of a non-metal or metalloid to those atoms.", "The values leave out spin–orbit coupling.", "The remaining notes are on the crystal's structure and ground state.", "The gap of a halide in r²SCAN+rVV10 is typically 25 to 35% too narrow, by our tests.", "With spin–orbit coupling a gap in r²SCAN+rVV10 is usually too narrow, so it needn't be nearer the real one than the gap without."], "caution": "The crystal's structure or ground state is in some doubt; see the notes after the results.", "structure": {"cell": {"a": 15.909, "b": 5.173, "c": 8.833, "beta": 121.76}, "sites": [["Ba", "4i", 0.2274, 0, 0.2294], ["H", "4i", 0.0011, 0, 0.9585], ["I", "4i", 0.1302, 0, 0.7764], ["I", "4i", 0.3867, 0, 0.6859]], "relaxed_in": "r²SCAN+rVV10", "starting_structure": "a calculated one from the Open Quantum Materials Database"}, "values": {"mean_charges_e": {"Ba": 1.51, "H": -0.02, "I": -0.75}, "mean_basin_volumes_Å3": {"Ba": 29.3, "H": 8.1, "I": 57.4}}, "ground_state": {"method": "r²SCAN+rVV10", "program": "our DFT code", "energy_above_hull_meV_per_atom": 67, "magnetic_order": "none"}, "notes_on_the_results": {"notes": ["The remaining notes are on the crystal's structure and ground state.", "The crystal's relaxation began in space group P-1 with 8 atoms in the primitive cell, and ended within 0.03 Å of the higher symmetry of space group C2/m.", "The crystal's strongest bonds, judged by their lengths, formed layers before its relaxation, and now form a three-dimensional network."]}, "run_times": {"this_property": ["Our DFT code, r²SCAN+rVV10 single point with Bader charges (8 atoms, 150 k-points): 13 s on 16 vCPUs (Intel Xeon)."]}}